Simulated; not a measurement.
{"formula": "Na3Ba2NpS6", "space_group": "C2/m", "property": "altermagnetism and spin splitting", "method": {"name": "r²SCAN+rVV10", "program": "dft", "known_error": "Its classing of a given order agreed with a second analysis for all 137 antiferromagnets in our tests, so it is as sure as the calculated order and structure."}, "notes": ["In the calculated order, spins are opposed in all of the Np–Np pairs at 6.90 Å and in none at 7.52 Å. The real crystal's pattern can be another.", "The values leave out spin–orbit coupling.", "The remaining notes are on the crystal's structure and ground state.", "A partly filled 5f shell has several states in r²SCAN, and a calculation can end in one that is up to 0.1 eV per atom above the lowest, with another gap and another ranking of the magnetic orders.", "The moments on neptunium are the spins alone, without the orbital moment, which opposes the spin and is usually as large or larger. The real moments on neptunium, and their order, may be quite different, or they may vanish.", "r²SCAN puts the filled 5f levels of neptunium too high and the empty ones too low, so the real gap may be much wider than r²SCAN's.", "r²SCAN+rVV10 can choose the wrong magnetic order, or give one to a crystal that really has none."], "structure": {"cell": {"a": 7.516, "b": 13.048, "c": 6.905, "beta": 111.26}, "sites": [["Na", "2a", 0, 0, 0], ["Na", "4g", 0, 0.3434, 0], ["Ba", "4h", 0, 0.1693, 0.5], ["Np", "2d", 0, 0.5, 0.5], ["S", "4i", 0.2873, 0, 0.7254], ["S", "8j", 0.2259, 0.3568, 0.7453]], "relaxed_in": "r²SCAN+rVV10", "starting_structure": "a calculated one from the Alexandria database"}, "values": {"is_altermagnet": false, "largest_spin_moment_within_a_sphere_μB": 2.39}, "ground_state": {"method": "r²SCAN+rVV10", "program": "dft", "energy_above_hull_meV_per_atom": 61, "magnetic_order": "antiferromagnetic"}, "notes_on_the_results": {"notes": ["It isn't an altermagnet, since a translation takes one spin's atoms to the other's, which makes the two spins' bands the same at every k-point. None of the orders that were searched is one."]}}